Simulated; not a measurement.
{"formula": "CsCdBi", "space_group": "P4/nmm", "property": "optical response and colour of a metal", "method": {"name": "r²SCAN+rVV10", "program": "dft", "known_error": "In our tests on 21 metals, its reflectance near 633 nm missed the measured one by 4 percentage points in the median, but by 19 to 28 in copper, TiN and AuAl₂, and in an earlier test by 38 in VN."}, "notes": ["The spectrum is that of independent particles, without local fields or spin–orbit coupling. The free electrons' damping isn't calculated, but taken as 0.1 eV. The transitions between bands are smeared by 0.1 eV, and their lifetimes, which would smooth peaks and dips, are left out.", "A reflectance is a flat surface's at normal incidence, and the colour is that of its mirror reflection in daylight. They and ε are means over polarisations. The film is free-standing and has that mean ε, and the sunlight is AM1.5G. The sphere is far smaller than the wavelength, and a value for a range is a mean over photon energy. The dip is the lowest clear local minimum from 390 to 750 nm, and its place is only rough."], "caution": "Some of these results are doubtful; see the notes after them.", "values": {"unscreened_plasma_energy_of_free_electrons_eV": null, "polarisation_of_plasmon_and_onset": "none, as they are those of the mean ε", "lowest_plasmon_eV": null, "interband_onset_eV": null, "reflectance_percent": {"450 nm": 42, "550 nm": 49, "633 nm": 39, "650 nm": 38}, "permittivity_at_633_nm": {"ε1": 16, "ε2": 7.7}, "dip_in_reflectance": {"wavelength_nm": 430, "reflectance_percent": 41}, "interband_ε2": {"0.5 eV": 0.84, "0.75 eV": 1.7, "1 eV": 2.4, "1.25 eV": 3.8, "1.5 eV": 6.0, "2 eV": 8.2, "3 eV": 12, "5 eV": 4.8}, "colour_CIELAB": {"L*": 74, "a*": -9, "b*": 4, "C*": 10}, "sunlight_absorbed_by_an_opaque_piece_percent": 62, "daylight_through_a_10_nm_film_percent": 25, "width_of_hyperbolic_range_eV": 0.12, "absorption_of_a_small_sphere_in_water_um2_per_um3": {"400 to 700 nm": 11, "700 to 1350 nm": 2.2}, "mean_interband_ε2_from_800_to_2500_nm": 3.0}, "structure": {"origin_choice": 2, "cell": {"a": 5.041, "c": 8.94}, "sites": [["Cs", "2c", 0.25, 0.25, 0.3441], ["Cd", "2a", 0.75, 0.25, 0], ["Bi", "2c", 0.25, 0.25, 0.8086]], "relaxed_in": "r²SCAN+rVV10", "starting_structure": "a calculated one from the Open Quantum Materials Database"}, "ground_state": {"method": "r²SCAN+rVV10", "program": "dft", "energy_above_hull_meV_per_atom": 0, "magnetic_order": "none"}, "notes_on_the_results": {"notes": ["In this method it is a semimetal, whose few free carriers depend on how the Fermi level is smeared. Their plasma energy comes out about 1.4 eV (1.7 across c and 0.3 along c), which is too rough to count as a value, and the plasmon gets none either.", "Up to 8 eV, the mean ε₂ of the transitions between bands has local peaks of 21 at 2.3 eV and 13 at 3.2 eV. It is already over 1 at 0.3 eV, the lowest energy that is looked at, so no onset is given.", "At 633 nm, depending on the polarisation, it reflects 41% across c and 35% along c, a contrast of 6 points.", "The absorption of a small sphere of it in water has no strong, clear peak between 0.5 and 5 eV, but rises to 109 μm² per μm³ by 5 eV. The sphere's plasmon needs ε₁ near −3.5 and a small ε₂.", "From 0.3 eV, the lowest energy that is looked at, to 0.42 eV the crystal is hyperbolic: ε₁ is negative for one polarisation and positive for another, and in both larger in size than ε₂. The loss matters least at 0.31 eV, where ε is −22 + 11i across c and 9.7 + 0.34i along c. Its upper end is set by the negative ε₁, and just beyond it ε is −4.3 + 4.4i across c.", "The remaining notes are on the crystal's structure and ground state.", "An estimate puts this formula's other structure higher. It rests on a stored DFT result in the DFT code's r²SCAN, shifted by a fit to the scale of the DFT code's r²SCAN+rVV10. Only the shift depends on a structure that a learned potential relaxed.", "Spin–orbit coupling takes the ground state's density of states at the Fermi level from 0.12 to 0.09 per eV per atom."]}, "run_times": {"this_property": ["r²SCAN+rVV10 single point with independent-particle optics (6 atoms, 294 k-points, 147-point k-mesh for the optics, 105 bands, k·p interpolation between the k-points): 57 s on 4 vCPUs (Intel Xeon)."]}}